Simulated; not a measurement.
{"formula": "La4N2S3", "space_group": "Pnnm", "property": "electric field gradients and quadrupole couplings", "method": {"name": "r²SCAN", "program": "dft", "known_error": "In our tests on 74 crystals, 83 quadrupole couplings of various elements lay typically 10% from the measured ones, and within 25% four times in five, though small ones can be far off."}, "notes": ["The gradients are for atoms at rest. Vzz is the tensor's principal value of largest size. A coupling is the size of eQVzz/h, for the isotope's tabulated quadrupole moment Q (Stone, IAEA, INDC(NDS)-0833, 2021). A site's number counts its element's sites in the structure's order.", "The remaining notes are on the crystal's structure and ground state.", "The gap in r²SCAN is typically 20 to 30% too narrow, by our tests."], "caution": "Some of these results are doubtful; see the notes after them.", "values": {"sites": {"La1": {"Vzz_1e21_V_per_m2": -14.1, "asymmetry": 0.62, "isotope": "139La", "quadrupole_coupling_size_MHz": 70.4, "highest_NQR_line_MHz": 14.5}, "La2": {"Vzz_1e21_V_per_m2": 17.8, "asymmetry": 0.98, "isotope": "139La", "quadrupole_coupling_size_MHz": 88.5, "highest_NQR_line_MHz": 17.0}, "N": {"Vzz_1e21_V_per_m2": 0.86, "asymmetry": 0.13, "Vzz_axis": "along c", "isotope": "14N", "quadrupole_coupling_size_MHz": 0.425, "highest_NQR_line_MHz": 0.333}, "S1": {"Vzz_1e21_V_per_m2": -1.88, "asymmetry": 0.77, "isotope": "33S", "quadrupole_coupling_size_MHz": 3.16, "highest_NQR_line_MHz": 1.73}, "S2": {"Vzz_1e21_V_per_m2": 1.6, "asymmetry": 0.92, "isotope": "33S", "quadrupole_coupling_size_MHz": 2.69, "highest_NQR_line_MHz": 1.52}}}, "structure": {"cell": {"a": 6.723, "b": 15.665, "c": 4.086}, "sites": [["La", "4g", 0.2197, 0.435, 0], ["La", "4g", 0.2716, 0.1556, 0], ["N", "4g", 0.1268, 0.5831, 0], ["S", "2a", 0, 0, 0], ["S", "4g", 0.2894, 0.7984, 0]], "relaxed_in": "r²SCAN", "starting_structure": "a calculated one from the Materials Project"}, "ground_state": {"method": "r²SCAN", "program": "dft", "energy_above_hull_meV_per_atom": 0, "magnetic_order": "none"}, "notes_on_the_results": {"notes": ["By Löwdin's projections, N's p orbital along the axis of Vzz holds 1.35 electrons, and the two across it 1.37 each on average. These counts move charge from anions to cations, so they compare only between sites with like neighbours, and to about 0.03 electron. So small an imbalance says little about the gradient.", "Where the asymmetry is near 1, Vzz's sign and axis say little."]}, "run_times": {"this_property": ["r²SCAN single point with electric field gradients (18 atoms, 100 k-points): 32 s on 4 vCPUs (AMD EPYC).", "r²SCAN single point (18 atoms, 100 k-points): 23 s on 4 vCPUs (AMD EPYC).", "Together these used 3.7 vCPU-minutes."]}}